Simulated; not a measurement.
{"formula": "Ag2FeSnS4", "space_group": "I-42m", "property": "barrier to an ion's migration", "of": {"ion": "Ag", "charge": 1, "mechanism": "interstitial", "path": "the easiest"}, "method": {"name": "r²SCAN in a supercell, on paths from nudged elastic bands in the learned potential PET-OMat", "program": "The DFT code, with UPET 0.3.1 and ASE 3.30 for the paths", "known_error": "For insulators' own interstitials we have compared only four barriers with measurements, and plain r²SCAN was 0.2 to 0.4 eV too low for F in three fluorites, and 0.06 for Ag in AgBr; none of those tests was on a magnet."}, "notes": ["The barrier is the least energy, above the lowest form of one isolated interstitial, at which the hops that were found join into an endless path. The energy to make the interstitial, its binding to other defects, and zero-point motion are left out.", "The supercell has 64 atoms and repeats every 11.1 Å, with the crystal's lattice held. The interstitial is made by adding Ag⁺, against a uniform background charge, so no polaron goes with it.", "The potential's own figures, the hops' lengths and the size corrections come from structures that the learned potential PET-OMat relaxed and DFT didn't. The potential was trained on PBE, and has no notion of charge.", "Each energy has its own size correction, for the strain between the defect and its periodic copies, which the potential finds in a cell of 320 atoms.", "The limiting hop is that of DFT's path, and needn't be the one that sets the potential's own barrier.", "PET-OMat takes no spins as input, and learned mostly from parallel ones.", "The search follows a limited number of forms and hops, and can miss a lower path.", "Fixed settings of the search for hops, unless a run says otherwise: BFGS relaxes the defect's forms to 0.015 eV/Å or for 150 steps, whichever comes first. Each hop is first relaxed halfway along, in up to 5 of the roomiest ways past the atoms in between. Only hops that may bear on a barrier, and a few more, get a band, by one of those ways. Another way gets one only if its middle lies below that band's top, so a lower way can be missed. A band starts with 5 to 9 images between its ends, and has springs of 1 eV/Å² and the improved tangent. FIRE moves it to 0.3 eV/Å or for 25 steps, and then, with its top image climbing and looser limits for the others, to 0.04 eV/Å or for 80 steps. A band that passes a resting place is split there. A top image that hasn't settled is then moved on its own, by BFGS. A hop is given up if its ends relax to other places, if over 0.12 eV/Å is left on its top image, or if an atom jumps over 2.2 Å between images. In a larger cell BFGS relaxes each form and saddle to 0.01 eV/Å or for 110 steps, with a saddle kept from moving along its unstable mode, or along its band if none is found. It counts as lost there if its fastest atom's distance to one of its 4 nearest neighbours changes by over 0.3 Å. Any band still running 120 minutes into the search is stopped, and so is any relaxation at 180 minutes.", "Fixed settings of the denser bands in PET-OMat: up to 12 hops that still have no saddle, and may decide the easiest path or the barrier that was asked for, get such bands from two starts, and keep the lower. Those have 7 to 35 images between their ends, whatever number the run has set, and springs of 5 eV/Å². FIRE moves them whole for up to 250 steps, and only then do their top images climb, by BFGS. They are given up 220 minutes into the search, and in this potential the search's other two limits on time are 180 minutes longer than usual.", "Fixed settings of DFT's correction of a hop: it takes up to 10 quasi-Newton steps, which start from the potential's force constants and move no atom over 0.2 Å. They end once the next is predicted to change the energy by under 0.02 eV, or 0.06 after the last that is allowed, and that change is added. A saddle whose first forces reach 0.15 eV/Å (rms) is also tested by a step off it, if any step is left.", "The values leave out spin–orbit coupling.", "The remaining notes are on the crystal's structure and ground state.", "r²SCAN can choose the wrong magnetic order, or give one to a crystal that really has none."], "caution": "The crystal's structure or ground state is in some doubt; see the notes after the results.", "structure": {"cell": {"a": 5.542, "c": 11.906}, "sites": [["Ag", "4d", 0, 0.5, 0.25], ["Fe", "2a", 0, 0, 0], ["Sn", "2b", 0, 0, 0.5], ["S", "8i", 0.2407, 0.2407, 0.1139]], "relaxed_in": "r²SCAN", "starting_structure": "a calculated one from the Materials Project"}, "values": {"barrier_eV": 0.04, "path_crosses_the_crystal": "along ⟨110⟩, or along a like direction in a separate row", "hops_calculated_in_DFT": [{"between": "form C and form A", "atoms_move_by_Å": [2.77, 2.11], "saddle_above_the_lowest_form_eV": 0.04}, {"between": "form A and form B", "length_Å": 1.51, "saddle_above_the_lowest_form_eV": 0.05}, {"between": "form C and form B", "atoms_move_by_Å": [2.01, 1.51], "saddle_above_the_lowest_form_eV": 0.05}], "energy_above_the_lowest_form_eV": {"form C": 0.0, "form A": 0.04, "form B": 0.05, "form D": 0.17}, "neighbours_of_the_ion_that_moves_farthest": {"at_the_limiting_saddle": "3 S at 2.42 to 2.72 Å and 1 Fe at 2.93 Å", "nearest_other_atom_there": "Ag at 2.79 Å", "nearest_S_there_had_they_not_moved": "2.24 to 2.69 Å"}, "size_correction_in_the_barrier_eV": -0.01, "by_the_learned_potential_alone": {"barrier_eV": 0.01, "energies_along_the_limiting_hop_without_size_correction_eV": [0.01, 0.03, 0.05, 0.01, 0.03, 0.02, 0.0], "limiting_hop_bows_by_Å": 0.5}}, "ground_state": {"method": "r²SCAN", "program": "dft", "energy_above_hull_meV_per_atom": 26, "magnetic_order": "antiferromagnetic"}, "notes_on_the_results": {"notes": ["As the potential relaxes it, without DFT, the interstitial can rest in several forms. Form A is at (0.18, 0.18, 0.80), with 3 S at 2.42 to 2.61 Å, 1 Fe at 2.78 Å and 2 Ag at 2.80 Å. Form B, which is 0.01 eV higher, is a pair of Ag atoms 2.77 Å apart, in place of one on a site of Ag. Form C, which is 0.01 eV higher, is at (0.00, 0.00, 0.25), with 4 S at 2.57 to 2.68 Å, 1 Fe at 3.01 Å, 1 Sn at 3.11 Å and 4 Ag at 2.90 Å. Form D, which is 0.07 eV higher, is a pair of Ag atoms 2.76 Å apart, in place of one on a site of Ag.", "The supercell's net moment is 0.0 μB with the interstitial at rest, and 0.0 at the saddle. Each was started from one pattern of spins, and other states of the spins or orbitals, which weren't searched, could shift the barrier.", "On the potential's interstitial and saddle, r²SCAN found forces of 0.07 eV/Å (rms). Relaxing them in r²SCAN moved atoms by up to 0.07 Å. That took 2 steps for the interstitial and 1 step for the saddle.", "Of 40 candidate hops, the potential has a finished band for 33. The search dropped 7 of the 40 beforehand, for lying over about 5 eV halfway or for sliding to another resting place. With no correction for the cell's size, it has the limiting hop's top at 0.05 eV. The lowest hops that this calculation left to the potential are one from form C to form A, of 1.52 Å, with its top at 0.04 eV; one from form A to form B, in which 3 atoms move, but not in step, by 2.61, 2.14 and 1.51 Å, at 0.07 eV; one from form C to form A, in which 2 atoms move together, by 2.77 and 2.11 Å, at 0.07 eV.", "By the potential alone, on structures that it relaxed and with its size corrections, joining hops into one network in the ab plane takes 0.02 eV more than its own easiest path.", "Joining hops into one network in all three directions takes 0.34 eV, by a calculation that rests partly on structures which only the potential relaxed.", "In the supercell the potential has 0.00 eV for the saddle that limits its own easiest path, and on the same structures, with no atom moved, a second potential, MACE-MPA-0, has −0.03 eV.", "The remaining notes are on the crystal's structure and ground state.", "Without a U, the gap in r²SCAN of a compound with moments on an open d shell can be several times too narrow."]}, "run_times": {"this_property": ["The learned potential PET-OMat, relaxations and nudged elastic bands for an interstitial's hops, then single points of the smaller cell in MACE-MPA-0 (65 atoms, at least 33 paths, minima and saddles relaxed again with 321 atoms): 19 min on 16 vCPUs (AMD EPYC).", "The learned potential PET-OMat, finite-difference Hessian to precondition DFT's steps, 7 runs (65 atoms): 37 to 50 s each on 4 vCPUs (AMD EPYC), summing to 5.5 min.", "r²SCAN single point, 16 runs (65 atoms, 9 k-points, spin-polarised, charged cell): 36 s to 2.5 min each on 16 vCPUs, summing to 22 min.", "Together these used 11 vCPU-hours."]}}